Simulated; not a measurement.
{"material": "amorphous SiO₂/largely crystalline HfO₂ with an oxide layer of 50% B and 50% In", "family": "dipole layers between amorphous silica and largely crystalline hafnia", "design": {"dopant": "B", "codopant": "In", "share": 50}, "added_cations_1e14_per_cm2": {"B": 3.63, "In": 3.63}, "method": "Learned potentials made this structure. NEP89 quenched the two films, and PET-MAD relaxed them, and then, with every mass set to 25 u, melted the middle of the stack at 5000 K, held it at 3200 K for 4.5 ps, cooled it to 1400 K in 9 ps and then to 100 K, and relaxed it. r²SCAN at 500 eV (PAW, Γ point, dipole correction) then relaxed it for up to 12 steps, towards 0.12 eV/Å. Atoms tagged 0 stayed where the potentials put them, and those tagged 2 moved as one body. The undoped stacks' and crystalline oxides' values were calculated beforehand in the DFT code, with the same PAW files. A threshold shift is the vacuum step of a blank, which is the same stack with a layer of HfO₂, less this stack's.", "check_against_measurements": "This method missed its check: for six elements, differences between mean shifts were 0.32 V off, where 0.25 was allowed and predicting no change gives 0.44. That supports a large change's direction, and not its size. The other quantities are unchecked. No measured shift was compared for B. No measured shift was compared for In.", "limits": "There is no silicon channel, gate metal or fixed charge, and the layer was put at the interface by hand. The potentials have no explicit long-range electrostatics. PET-MAD's energies favour large dipoles more than r²SCAN's do, so it probably exaggerates differences between layers. The slab's free faces can set its gap. The melt's height is fixed by an assumed volume for each oxide, which the added thickness mostly repeats.", "note": "This is one small glass. Its step scatters from glass to glass by 0.6 to 1.2 V, depending on the layer, so only the mean of many is a prediction. A state's shares are as the DFT code divides it among the atoms, and another division would give other shares.", "zero_of_the_shifts": "The blank only adds HfO₂ to HfO₂, which should shift nothing, yet its vacuum step lies 0.26 ± 0.05 V from that of the stack with no layer, for an unknown cause. So the zero of these shifts is unsure by about that much, and those from the blank were mostly more negative than the measured ones. This layer's mean shift is negative from the blank and positive from the stack with no layer, so the calculation doesn't show which way it moves a threshold.", "threshold_shift_of_all_cells_V": {"mean": -0.071, "standard_error": 0.074, "cells": 126, "mean_from_the_stack_with_no_layer": 0.189}, "r2SCAN": {"vacuum_step_hafnia_less_silica_eV": -1.773, "slab_gap_eV": 3.361, "highest_filled_state_shares": {"O": 0.92, "Si": 0.0, "Hf": 0.08, "In": 0.0, "B": 0.0}, "lowest_empty_state_shares": {"O": 0.54, "Si": 0.02, "Hf": 0.09, "In": 0.34, "B": 0.01}, "threshold_shift_V": 0.098, "largest_force_left_eV_per_angstrom": 0.082, "dopants": {"B": {"effective_coordination_number": 3.23, "oxygen_bond_angstrom": 1.399, "share_of_its_oxygens_on_Si": 0.08, "share_of_its_oxygens_on_Hf": 0.85}, "In": {"effective_coordination_number": 4.67, "oxygen_bond_angstrom": 2.107, "share_of_its_oxygens_on_Si": 0.44, "share_of_its_oxygens_on_Hf": 0.56}}, "Si_O_Si_bridges": 42, "oxygens_on_one_Si": 12, "O_O_bonds": 0}, "structure_from_the_learned_potentials": {"cell_angstrom": [10.5, 10.5, 29.0], "elements": "O O O Si O O O Si Si Si O O O O Si O O O O O O O O O O Si Si O O O Si Si O Si O O Si O O O Si Si Si O Si O O Si O O O O O O O O Si O Si O O Si Si O Si O Si Si O Si O O O Hf O O Hf O O Hf O O O Hf O O Hf Hf Hf O O Hf Hf O O O Hf Hf O O O O O O O Hf O Hf Hf Hf O O O O O O O Hf O O Hf O O Hf O Hf O O O Hf Hf O Hf O O O O O O O O Hf Hf O In O B O B O O O In O O O O O B O B O In In", "tags": "10011101101011011000001010011010111000100000101001110010001011000011011122122111111212222111221121222212211112121222111122112111111121211222212111111111111111111111", "positions_angstrom": [[3.028, 1.272, 11.253], [8.244, 7.063, 5.221], [1.873, 1.411, 7.041], [2.103, 2.612, 11.263], [1.029, 4.953, 11.679], [2.487, 6.502, 10.255], [1.326, 9.439, 7.31], [7.272, 6.335, 10.966], [9.854, 2.63, 9.686], [7.905, 9.722, 8.517], [3.371, 0.582, 14.472], [9.821, 8.393, 6.5], [5.301, 3.322, 13.177], [9.823, 0.29, 12.277], [4.308, 3.884, 6.43], [0.128, 8.64, 13.783], [5.305, 3.489, 10.448], [9.495, 9.501, 8.846], [7.973, 9.884, 5.306], [5.726, 4.216, 5.706], [7.394, 2.097, 5.574], [3.8, 10.243, 7.535], [1.891, 9.64, 12.14], [7.485, 3.846, 7.623], [7.413, 5.864, 9.411], [7.238, 3.66, 6.01], [0.405, 1.994, 6.79], [0.672, 2.317, 10.586], [6.591, 5.16, 11.868], [1.698, 5.361, 7.777], [1.946, 5.738, 14.568], [2.68, 9.256, 8.158], [2.768, 3.71, 10.242], [3.023, 10.17, 11.088], [8.678, 1.857, 10.527], [7.784, 0.582, 7.636], [1.443, 4.853, 6.246], [3.001, 4.612, 5.735], [2.236, 2.93, 12.881], [8.394, 4.509, 5.232], [8.338, 4.94, 8.481], [3.43, 1.327, 7.43], [1.965, 6.646, 8.716], [0.536, 7.417, 8.773], [6.143, 9.168, 11.156], [4.382, 4.26, 8.034], [9.369, 4.175, 9.512], [0.031, 8.687, 7.902], [7.431, 8.528, 7.478], [2.404, 9.721, 9.669], [4.555, 9.618, 11.188], [2.036, 6.583, 15.975], [0.649, 3.451, 6.153], [0.347, 5.81, 5.443], [6.975, 9.782, 9.857], [4.195, 2.248, 6.343], [9.213, 5.822, 5.758], [9.158, 5.789, 7.385], [5.241, 4.301, 11.859], [9.852, 1.128, 5.91], [3.919, 5.203, 11.979], [0.549, 9.972, 13.001], [8.248, 0.815, 6.082], [3.086, 7.684, 8.097], [8.273, 8.459, 6.063], [10.147, 2.132, 8.185], [2.402, 5.782, 11.714], [4.108, 3.39, 9.377], [3.798, 1.894, 8.902], [8.908, 1.644, 12.134], [2.273, 6.568, 13.209], [6.223, 7.559, 10.952], [9.236, 1.023, 21.503], [5.312, 9.859, 22.204], [7.472, 2.533, 16.533], [4.038, 2.717, 23.401], [5.511, 6.18, 21.891], [2.355, 2.625, 19.228], [9.553, 7.885, 21.073], [3.944, 4.256, 19.3], [9.496, 1.58, 17.447], [9.641, 3.052, 12.664], [8.693, 6.604, 11.665], [2.931, 7.742, 23.147], [7.343, 8.157, 18.322], [1.144, 4.393, 21.708], [5.405, 2.646, 21.861], [7.865, 0.98, 23.039], [0.474, 6.389, 21.691], [6.776, 9.494, 12.606], [6.966, 0.526, 18.348], [3.311, 0.584, 19.536], [2.691, 4.396, 23.01], [3.492, 9.697, 23.596], [8.933, 4.006, 21.164], [7.382, 6.72, 20.877], [0.073, 2.591, 21.968], [5.795, 2.161, 17.702], [6.111, 8.128, 22.692], [6.96, 5.967, 23.388], [3.898, 4.3, 21.365], [6.426, 4.365, 21.484], [2.024, 2.125, 15.57], [8.825, 9.501, 23.001], [1.237, 8.337, 22.238], [8.69, 1.308, 19.224], [4.92, 2.44, 19.622], [0.889, 5.906, 17.918], [7.561, 4.893, 19.705], [8.086, 7.601, 22.562], [2.88, 5.617, 18.235], [9.234, 2.65, 23.52], [1.736, 10.124, 19.807], [1.56, 2.726, 23.573], [1.662, 6.151, 23.452], [1.215, 0.734, 22.032], [3.19, 4.676, 14.982], [9.105, 7.818, 19.008], [8.762, 9.862, 15.493], [5.527, 5.51, 19.562], [10.323, 9.83, 21.439], [3.965, 7.77, 21.489], [4.338, 0.517, 17.662], [7.311, 9.114, 14.506], [6.249, 0.037, 23.779], [3.712, 2.669, 14.442], [4.947, 9.701, 19.903], [9.37, 9.885, 19.564], [8.972, 5.806, 18.654], [4.139, 5.903, 16.577], [7.076, 2.908, 14.496], [9.206, 2.499, 15.205], [7.998, 4.293, 22.886], [10.381, 7.741, 17.417], [6.528, 0.918, 21.474], [0.809, 6.561, 19.724], [0.057, 2.333, 19.806], [6.759, 2.732, 23.369], [9.39, 6.026, 22.898], [3.915, 0.92, 21.525], [4.116, 6.008, 23.41], [5.82, 9.322, 18.146], [2.791, 1.116, 23.172], [4.785, 4.03, 17.447], [9.738, 5.219, 12.647], [5.945, 9.624, 15.844], [2.021, 0.715, 15.081], [7.524, 7.17, 14.619], [8.812, 2.167, 16.458], [0.487, 4.983, 14.465], [0.672, 3.952, 18.142], [7.696, 4.817, 14.365], [0.499, 2.819, 14.28], [4.407, 7.902, 17.108], [5.346, 2.292, 15.52], [7.589, 1.608, 13.081], [0.927, 0.646, 14.12], [5.8, 5.776, 15.482], [1.016, 2.962, 19.014], [7.43, 2.991, 19.038], [6.996, 5.936, 14.828], [1.858, 10.127, 16.066], [3.882, 9.639, 15.948], [0.075, 9.03, 15.818]]}, "structure_after_r2SCAN": {"cell_angstrom": [10.5, 10.5, 29.0], "elements": "O O O Si O O O Si Si Si O O O O Si O O O O O O O O O O Si Si O O O Si Si O Si O O Si O O O Si Si Si O Si O O Si O O O O O O O O Si O Si O O Si Si O Si O Si Si O Si O O O Hf O O Hf O O Hf O O O Hf O O Hf Hf Hf O O Hf Hf O O O Hf Hf O O O O O O O Hf O Hf Hf Hf O O O O O O O Hf O O Hf O O Hf O Hf O O O Hf Hf O Hf O O O O O O O O Hf Hf O In O B O B O O O In O O O O O B O B O In In", "tags": "10011101101011011000001010011010111000100000101001110010001011000011011122122111111212222111221121222212211112121222111122112111111121211222212111111111111111111111", "positions_angstrom": [[3.023, 1.295, 11.235], [8.244, 7.063, 5.221], [1.873, 1.411, 7.041], [2.107, 2.636, 11.227], [1.005, 4.995, 11.668], [2.497, 6.516, 10.238], [1.326, 9.439, 7.31], [7.262, 6.39, 10.912], [9.853, 2.648, 9.671], [7.905, 9.722, 8.517], [3.371, 0.654, 14.384], [9.821, 8.393, 6.5], [5.329, 3.388, 13.136], [9.823, 0.332, 12.225], [4.308, 3.884, 6.43], [0.113, 8.712, 13.767], [5.302, 3.501, 10.437], [9.495, 9.501, 8.846], [7.973, 9.884, 5.306], [5.726, 4.216, 5.706], [7.394, 2.097, 5.574], [3.8, 10.243, 7.535], [1.888, 9.666, 12.125], [7.485, 3.846, 7.623], [7.397, 5.882, 9.374], [7.238, 3.66, 6.01], [0.405, 1.994, 6.79], [0.67, 2.341, 10.574], [6.592, 5.217, 11.822], [1.698, 5.361, 7.777], [1.952, 5.807, 14.493], [2.68, 9.256, 8.158], [2.763, 3.734, 10.206], [3.011, 10.194, 11.069], [8.666, 1.872, 10.483], [7.784, 0.582, 7.636], [1.443, 4.853, 6.246], [3.001, 4.612, 5.735], [2.26, 2.99, 12.829], [8.394, 4.509, 5.232], [8.338, 4.94, 8.481], [3.43, 1.327, 7.43], [1.965, 6.646, 8.716], [0.536, 7.417, 8.773], [6.117, 9.195, 11.109], [4.382, 4.26, 8.034], [9.372, 4.196, 9.514], [0.031, 8.687, 7.902], [7.431, 8.528, 7.478], [2.385, 9.739, 9.659], [4.536, 9.64, 11.165], [2.073, 6.686, 15.866], [0.649, 3.451, 6.153], [0.347, 5.81, 5.443], [6.959, 9.812, 9.833], [4.195, 2.248, 6.343], [9.213, 5.822, 5.758], [9.158, 5.789, 7.385], [5.248, 4.355, 11.819], [9.852, 1.128, 5.91], [3.912, 5.228, 11.949], [0.542, 10.026, 12.962], [8.248, 0.815, 6.082], [3.086, 7.684, 8.097], [8.273, 8.459, 6.063], [10.147, 2.132, 8.185], [2.392, 5.803, 11.685], [4.11, 3.39, 9.366], [3.798, 1.894, 8.902], [8.904, 1.681, 12.087], [2.282, 6.637, 13.141], [6.189, 7.591, 10.892], [9.24, 1.061, 21.309], [5.317, 9.898, 22.01], [7.504, 2.617, 16.434], [4.043, 2.755, 23.208], [5.516, 6.219, 21.698], [2.356, 2.645, 19.031], [9.563, 7.919, 20.897], [3.926, 4.259, 19.113], [9.526, 1.597, 17.295], [9.61, 3.11, 12.596], [8.683, 6.684, 11.6], [2.936, 7.781, 22.954], [7.334, 8.172, 18.17], [1.148, 4.431, 21.515], [5.41, 2.685, 21.667], [7.87, 1.019, 22.846], [0.479, 6.428, 21.497], [6.775, 9.529, 12.538], [6.989, 0.545, 18.165], [3.3, 0.61, 19.35], [2.696, 4.434, 22.817], [3.497, 9.736, 23.403], [8.943, 4.05, 20.98], [7.398, 6.742, 20.68], [0.078, 2.63, 21.774], [5.815, 2.17, 17.551], [6.116, 8.167, 22.499], [6.965, 6.006, 23.195], [3.902, 4.338, 21.172], [6.431, 4.404, 21.29], [2.036, 2.206, 15.5], [8.83, 9.54, 22.808], [1.242, 8.376, 22.045], [8.692, 1.325, 19.059], [4.924, 2.464, 19.454], [0.888, 5.949, 17.728], [7.55, 4.915, 19.508], [8.091, 7.64, 22.369], [2.873, 5.641, 18.081], [9.239, 2.688, 23.327], [1.738, 10.14, 19.617], [1.565, 2.764, 23.38], [1.667, 6.19, 23.258], [1.22, 0.772, 21.839], [3.192, 4.742, 14.893], [9.095, 7.829, 18.848], [8.748, 10.026, 15.404], [5.527, 5.523, 19.344], [10.328, 9.869, 21.246], [3.97, 7.808, 21.296], [4.343, 0.544, 17.499], [7.339, 9.193, 14.42], [6.254, 0.076, 23.585], [3.741, 2.715, 14.387], [4.962, 9.74, 19.738], [9.369, 9.9, 19.384], [8.956, 5.819, 18.452], [4.168, 5.95, 16.463], [7.114, 2.974, 14.402], [9.228, 2.588, 15.094], [8.002, 4.332, 22.693], [10.36, 7.774, 17.262], [6.533, 0.957, 21.281], [0.787, 6.586, 19.534], [0.065, 2.372, 19.619], [6.764, 2.771, 23.176], [9.395, 6.064, 22.705], [3.92, 0.959, 21.332], [4.121, 6.047, 23.216], [5.826, 9.343, 17.986], [2.796, 1.155, 22.978], [4.787, 4.044, 17.274], [9.69, 5.284, 12.61], [5.94, 9.663, 15.717], [2.027, 0.804, 15.01], [7.577, 7.254, 14.576], [8.835, 2.223, 16.336], [0.493, 5.058, 14.426], [0.679, 3.986, 17.945], [7.756, 4.903, 14.269], [0.524, 2.904, 14.192], [4.412, 7.948, 16.985], [5.398, 2.282, 15.402], [7.584, 1.621, 13.029], [0.93, 0.731, 14.048], [5.838, 5.836, 15.369], [1.016, 2.992, 18.816], [7.436, 2.998, 18.909], [7.048, 6.015, 14.744], [1.865, 10.221, 15.994], [3.87, 9.666, 15.809], [0.048, 9.188, 15.784]]}, "run_times": ["melt and quench of 2 cells with the learned potential PET-MAD, 64 runs (164 atoms): 2,041 to 6,182 s each on 4 vCPUs (AMD EPYC, Intel Xeon).", "r²SCAN relaxation, 128 runs (164 atoms): 115 to 1,090 s each on 16 vCPUs (AMD EPYC, Intel Xeon).", "HSE06 single point, 4 runs (164 atoms): 442 to 849 s each on 16 vCPUs (AMD EPYC, Intel Xeon)."]}